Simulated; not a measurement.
{"formula": "Zn2V2O7", "space_group": "C2/m", "property": "effective masses", "method": {"name": "r²SCAN without spin–orbit coupling or phonons, as the bare bands' conductivity masses, averaged over each edge's carriers at 300 K", "program": "The DFT code and BoltzTraP2 26.3.1", "known_error": "In our tests against HSE06 with spin–orbit coupling, r²SCAN's mean masses were 8% off for the electrons of 12 semiconductors and 13% off for the holes of nine, which were mostly too light."}, "notes": ["A carrier's mass is the harmonic mean over directions.", "The distance to the next band is the least at one k-point, among the states within 0.1 eV of the edge.", "Coordinates of k are in the reciprocal axes of the conventional cell.", "The remaining notes are on the crystal's structure and ground state.", "In our tests on thirteen oxides of pentavalent V, the gap in r²SCAN was from 13% narrower than the measured one to 30% wider, and more often wider."], "values": {"electron_mass_mₑ": 2.1, "electron_masses_by_direction_mₑ": {"at 27° from the normal to the ab plane": 1.4, "at 27° from a": 1.9, "along b": 4.3}, "electron_density_of_states_mass_mₑ": 2.3, "effective_density_of_conduction_states_at_300_K_per_cm3": 8.8e+19, "conduction_bottom_at": "zone-boundary point k = (0, 1, 0)", "distance_to_the_next_conduction_band_eV": 0.16, "hole_mass_mₑ": 2.1, "hole_masses_by_direction_mₑ": {"at 15° from the normal to the ab plane": 1.3, "along b": 3.1, "at 15° from a": 3.2}, "hole_density_of_states_mass_mₑ": 3.0, "effective_density_of_valence_states_at_300_K_per_cm3": 1.3e+20, "valence_top_at": "zone-boundary point k = (0, 0, 0.5)", "distance_to_the_next_valence_band_eV": 0.28}, "structure": {"cell": {"a": 6.577, "b": 8.435, "c": 4.98, "beta": 105.4}, "sites": [["Zn", "4g", 0, 0.3146, 0], ["V", "4i", 0.2352, 0, 0.4004], ["O", "2c", 0, 0, 0.5], ["O", "4i", 0.4223, 0, 0.7234], ["O", "8j", 0.2223, 0.1672, 0.2091]], "relaxed_in": "r²SCAN", "starting_structure": "a calculated one from the Materials Project"}, "ground_state": {"method": "r²SCAN", "program": "dft", "energy_above_hull_meV_per_atom": 23, "magnetic_order": "none"}, "notes_on_the_results": {"notes": ["The remaining notes are on the crystal's structure and ground state.", "The crystal lies 23 meV per atom above another structure of this formula, one from the Materials Project in space group C2/c."]}, "run_times": {"this_property": ["r²SCAN single point with band energies (11 atoms, 80 k-points, bands at 125 k-points): 9 s on 4 vCPUs (AMD EPYC).", "r²SCAN single point with band energies, 4 runs (11 atoms, 80 k-points): from 8 s (bands at 259 k-points) to 9 s (bands at 297 k-points) on 16 vCPUs, summing to 33 s.", "BoltzTraP2, band interpolation and Boltzmann transport (11 atoms, 5 bands, 641 irreducible k-points): 15 s on 4 vCPUs (AMD EPYC).", "Together these used 10 vCPU-minutes."]}}